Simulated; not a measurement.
{"formula": "CoTeSe2", "space_group": "C2/m", "property": "Bader charges", "method": {"name": "r²SCAN, with Bader's analysis of the density", "program": "our DFT code", "known_error": "In our tests on over 100 crystals, our DFT code's and VASP's mean charges of an element differed by 0.01 e in the median, and by about 0.3 e at most, in perchlorates, where our DFT code's match a calculation with all the electrons."}, "notes": ["A Bader charge is not an oxidation state: in a salt it's usually smaller, and in an alloy it also counts how the atoms share the space.", "Our own script averages the atoms' charges, and gives any maximum of the density on a bond between two like atoms of a non-metal or metalloid to those atoms.", "Electrons between the atoms, as in an electride, count as an atom's unless the density has a maximum there.", "The values leave out spin–orbit coupling."], "structure": {"cell": {"a": 6.164, "b": 3.584, "c": 8.247, "beta": 105.13}, "sites": [["Co", "2a", 0, 0, 0], ["Te", "2d", 0, 0.5, 0.5], ["Se", "4i", 0.3863, 0, 0.1505]], "relaxed_in": "r²SCAN", "starting_structure": "a calculated one from the Alexandria database"}, "values": {"mean_charges_e": {"Co": 0.59, "Te": 0.22, "Se": -0.41}, "mean_basin_volumes_Å3": {"Co": 10.4, "Te": 31.7, "Se": 22.9}}, "ground_state": {"method": "r²SCAN", "program": "our DFT code", "energy_above_hull_meV_per_atom": 100, "magnetic_order": "none"}, "run_times": {"this_property": ["Our DFT code, r²SCAN single point with Bader charges (4 atoms, 2,527 k-points): 11 s on 16 vCPUs (AMD EPYC)."]}}